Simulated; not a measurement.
{"formula": "Ag4P2S7", "space_group": "C2/c", "property": "Seebeck coefficient against doping and temperature", "of": {"carriers": "holes"}, "method": {"name": "Boltzmann equation at a constant relaxation time, on r²SCAN's bands with spin–orbit coupling", "program": "The DFT code and BoltzTraP2 26.3.1", "known_error": "In our only tests with gaps over 1 eV in r²SCAN, on three oxides and TiCoSb, whose gaps reach 2.2 eV, it fell short of all 14 measured coefficients, typically by a third. Our checks add no k-points between the lines that a note describes, so a value can occasionally be off by several times what they show, above all where many bands cross near an edge, as in a supercell."}, "notes": ["Each mass is that of one parabolic band with as many holes and the same conductivity or Seebeck coefficient.", "While one sign of carrier conducts, the coefficient depends on how the relaxation time changes with energy, and not on its length. The second set of values has scattering in proportion to the density of states, which in doped crystals missed measurements by more, nearly always falling short, and sometimes had the wrong sign.", "The highest power factor is sought among the dopings of 10¹⁷ to 10²¹ per cm³ that give the coefficient the carriers' own sign, and leave the Fermi level within 0.5 eV of the gap.", "Doping only moves the Fermi level in the static crystal's bands, which is crude at 10²¹ per cm³. Phonon drag and polarons are left out, and whether the crystal can be so doped or so heated isn't calculated.", "The remaining notes are on the crystal's structure and ground state.", "r²SCAN puts Cu's and Ag's filled d levels too high, so such a compound's gap is typically 0.6 to 1.1 eV too narrow, and can close."], "caution": "Some of these results are doubtful; see the notes after them.", "structure": {"cell": {"a": 10.881, "b": 6.547, "c": 16.333, "beta": 106.73}, "sites": [["Ag", "8f", 0.0394, 0.2153, 0.0538], ["Ag", "8f", 0.2421, 0.2084, 0.662], ["P", "8f", 0.1088, 0.1779, 0.8567], ["S", "4e", 0, -0.0024, 0.25], ["S", "8f", 0.0047, 0.3654, 0.5993], ["S", "8f", 0.1731, 0.064, 0.4359], ["S", "8f", 0.2439, 0.1786, 0.1766]], "relaxed_in": "r²SCAN", "starting_structure": "a measured one from the Crystallography Open Database"}, "values": {"net_doping_per_cm3": [1e+18, 1e+19, 1e+20, 1e+21], "seebeck_coefficient_microvolt_per_K": {"300 K": [610, 412, 218, 54], "600 K": [680, 481, 284, 97], "900 K": [719, 520, 322, 130]}, "seebeck_coefficient_with_scattering_by_density_of_states_microvolt_per_K": {"300 K": [580, 382, 189, 39], "600 K": [650, 452, 255, 68], "900 K": [687, 488, 290, 94]}, "seebeck_coefficient_by_axis_microvolt_per_K": {"best conducting": {"300 K": [602, 404, 210, 50], "600 K": [672, 474, 277, 91], "900 K": [711, 512, 314, 122]}, "second": {"300 K": [645, 446, 250, 67], "600 K": [704, 505, 307, 107], "900 K": [734, 535, 336, 137]}, "third": {"300 K": [598, 400, 201, 19], "600 K": [668, 470, 273, 131], "900 K": [758, 560, 366, 216]}}, "conductivity_over_relaxation_time_1e18_per_ohm_m_s": {"300 K": [0.016, 0.16, 1.5, 12], "600 K": [0.013, 0.13, 1.3, 10], "900 K": [0.011, 0.11, 1.0, 8.6]}, "conductivity_over_relaxation_time_by_axis_1e18_per_ohm_m_s": {"best conducting": {"300 K": [0.036, 0.36, 3.5, 25], "600 K": [0.028, 0.28, 2.8, 21], "900 K": [0.022, 0.22, 2.2, 17]}, "second": {"300 K": [0.0089, 0.089, 0.92, 10], "600 K": [0.0094, 0.094, 0.94, 9.0], "900 K": [0.0083, 0.083, 0.82, 7.3]}, "third": {"300 K": [0.0022, 0.022, 0.21, 0.93], "600 K": [0.0016, 0.016, 0.15, 1.0], "900 K": [0.0013, 0.013, 0.13, 1.2]}}, "fermi_level_below_the_valence_band_top_eV": {"300 K": [-0.13, -0.07, 0.0, 0.13], "600 K": [-0.3, -0.18, -0.06, 0.11], "900 K": [-0.5, -0.32, -0.14, 0.08]}, "conductivity_mass_in_electron_masses": {"300 K": [1.8, 1.8, 1.8, 2.4], "600 K": [2.1, 2.2, 2.2, 2.7], "900 K": [2.7, 2.7, 2.7, 3.3]}, "seebeck_mass_in_electron_masses": {"300 K": [2.5, 2.5, 2.4, 1.8], "600 K": [2.1, 2.1, 2.1, 1.7], "900 K": [1.9, 1.9, 1.9, 1.7]}, "highest_power_factor_over_relaxation_time_1e10_W_per_m_K2_s": {"300 K": 7.8, "600 K": 14, "900 K": 17}, "doping_at_that_power_factor_per_cm3": {"300 K": 2e+20, "600 K": 4e+20, "900 K": 5e+20}, "seebeck_coefficient_at_that_power_factor_microvolt_per_K": {"300 K": 165, "600 K": 178, "900 K": 186}, "gap_of_these_bands_eV": 2.18}, "ground_state": {"method": "r²SCAN", "program": "dft", "energy_above_hull_meV_per_atom": 0, "magnetic_order": "none"}, "notes_on_the_results": {"notes": ["The bands have a gap of 2.18 eV, against a gap of 2.19 eV without spin–orbit coupling.", "The sums count the calculated bands' states within 1.2 eV of the band edges, with BoltzTraP2's limit on the Fermi function's argument (fd._FD_XMAX) set to 60. For the second set, our script finds the mean squared velocity at each energy in bins of 0.005 meV, on up to eight randomly shifted k-meshes.", "BoltzTraP2 interpolated the bands from 1,366 k-points that symmetry leaves distinct, and misses further points near the edges by about 1 meV. The crystal's lattice planes lie up to 15.6 Å apart, so each k-point near a band edge was put on a line of 16 across the zone, at right angles to those planes. As a check, the sums were repeated with lines of half as many, and with a Fourier series that is smoother from one line to the next, each time with other random shifts. That changes the given tables of Seebeck coefficients and conductivities by 4% or less, with a coefficient's size taken as at least 86 μV/K and at most 500.", "The values without an axis are for grains of all orientations side by side. In so low a symmetry the axes are the conductivity's principal ones, which are found anew at each doping and temperature. It can conduct under 5% as well along the third as it does at best, so the coefficient there is of little use."]}, "run_times": {"this_property": ["r²SCAN+SOC single point with band energies, 3 runs (26 atoms, 15 k-points): from 39 s (bands at 23 k-points) to 2.5 min (bands at 86 k-points) on 16 vCPUs, summing to 4.0 min.", "r²SCAN+SOC single point with band energies, 8 runs (26 atoms, 15 k-points): from 2.2 min to 5.4 min (both of those: bands at 151 k-points) on 16 vCPUs (Intel Xeon), summing to 34 min.", "BoltzTraP2, band interpolation and Boltzmann transport, 3 runs (26 atoms, 20 bands): from 17 s (686 irreducible k-points) to 48 s (1,366 irreducible k-points) on 4 vCPUs (AMD EPYC), summing to 1.8 min.", "Together these used 10 vCPU-hours."]}}